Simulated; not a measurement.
{"formula": "Li2CoCrO4", "space_group": "P2/m", "property": "effective masses", "method": {"name": "r²SCAN+U without spin–orbit coupling or phonons, as the bare bands' conductivity masses, averaged over each edge's carriers at 300 K", "program": "The DFT code and BoltzTraP2 26.3.1"}, "notes": ["A carrier's mass is the harmonic mean over directions.", "The distance to the next band is the least at one k-point, among the states within 0.1 eV of the edge.", "The moments are held in their order, which a real crystal may have lost at 300 K. Another order, even of nearly the same energy, can halve or double a heavy mass.", "Values are capped at 50 mₑ. A heavier mass is only rough, and the interpolation's noise can make it far too light.", "These masses can depend strongly on the U, and with the same U two codes differed by a quarter in one of our tests. Real carriers in such a crystal may hop as small polarons, which are left out.", "The remaining notes are on the crystal's structure and ground state.", "In our tests on oxides, the gap in r²SCAN with a U missed measured ones by 0.5 eV on average, and was about as often too wide as too narrow.", "r²SCAN+U can choose the wrong magnetic order, or give one to a crystal that really has none."], "caution": "Some of these results are doubtful; see the notes after them.", "structure": {"cell": {"a": 4.949, "b": 2.85, "c": 5.021, "beta": 109.24}, "sites": [["Li", "1a", 0, 0, 0], ["Li", "1e", 0.5, 0.5, 0], ["Co", "1f", 0, 0.5, 0.5], ["Cr", "1g", 0.5, 0, 0.5], ["O", "2m", 0.234, 0, 0.721], ["O", "2n", 0.2509, 0.5, 0.2734]], "relaxed_in": "r²SCAN+U (U = 2.3 eV on Co and 1 eV on Cr)", "starting_structure": "a calculated one from the Alexandria database"}, "values": {"electron_mass_mₑ": 1.9, "electron_masses_by_direction_mₑ": {"at 8° from a": 1.3, "along b": 1.9, "at 8° from the normal to the ab plane": 3.3}, "electron_density_of_states_mass_mₑ": 2.0, "effective_density_of_conduction_states_at_300_K_per_cm3": 7e+19, "distance_to_the_next_conduction_band_of_its_spin_eV": 0.18, "hole_mass_mₑ": 5.9, "hole_masses_by_direction_mₑ": {"along b": 2.2, "at 8° from [101]": 27, "at 7° from [10−1]": "over 50"}, "hole_density_of_states_mass_mₑ": 17, "effective_density_of_valence_states_at_300_K_per_cm3": 1.8e+21, "distance_to_the_next_valence_band_of_its_spin_eV": 0.03}, "ground_state": {"method": "r²SCAN+U", "program": "dft", "energy_above_hull_meV_per_atom": 11, "magnetic_order": "antiferromagnetic"}, "notes_on_the_results": {"notes": ["Holes: 2.20 mₑ along b, 27.2 at 8° from [101] and 58 at 7° from [10−1], with a harmonic mean of 5.89. Their density-of-states mass, with all bands and valleys, is 17.1 mₑ. At the edge's own wavevector, the next band of its spin lies 0.10 eV lower. Among the states within 0.1 eV of the edge, that vertical distance falls to about 0.03 eV.", "The magnetic cell is twice as large as the crystal's primitive cell. That folds the bands, so the next band can be the same one, brought from another wavevector."], "on_the_method": {"known_error": "We have no test on magnets or on bands as narrow as its holes', whose masses depend strongly on the functional and the U, and whose real carriers often hop as small polarons."}}, "run_times": {"this_property": ["r²SCAN+U single point with band energies, 6 runs (16 atoms, 384 k-points, spin-polarised): from 17 s (bands at 1 k-point) to 72 s (bands at 320 k-points) on 16 vCPUs (Intel Xeon), summing to 4.4 min.", "BoltzTraP2, band interpolation and Boltzmann transport (16 atoms, 14 bands, 511 irreducible k-points): 12 s on 4 vCPUs (AMD EPYC).", "Together these used 71 vCPU-minutes."]}}